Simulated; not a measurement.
{"formula": "Ti5PdZn2", "space_group": "I4/mmm", "property": "orbital make-up of the electronic states", "method": {"name": "r²SCAN, with Löwdin's projections of the states", "program": "our DFT code", "known_error": "In our tests on 61 crystals, our DFT code and VASP agreed within 0.05 eV on a centre and 1 point on a share nine times in ten, but another choice of orbitals often changes a share by 10 to 60% of itself, and typically moves a centre by 0.1 eV, or by 0.3 for an early metal's d and 0.7 for a metal's p."}, "notes": ["Our DFT code projects the states on free atoms' orbitals, made orthogonal by Löwdin's method, and our own script averages over energy, so counts and shares are approximate.", "A shell's centre is the mean energy of the middle 80% of its filled states, over all its element's atoms, and its marks are the means around their 10% and 90% points. Its count includes its share of the bonds, so a formally empty shell has one too.", "In our tests against measurement (in arXiv:1505.05245 and arXiv:2007.11150), r²SCAN put the d states of Zn and Cd 1.6 to 3.2 eV too high.", "Energies are from the Fermi level, and states are counted down to −12 eV, or −17 for Ti 3d and Zn 3d. A shell may have gaps between its marks, so its centre is a mean and needn't be a level. Weight in a distant band can pull a mark far out, and the centre too.", "Densities of states are of both spins, and are converged to about 5%, except beside narrow peaks and in dips. Those at the Fermi level are averaged over about 0.1 eV, so beside a steep edge they take in its tail.", "The rest of the states lies in shells that aren't named, such as most elements' outer s, or in no orbital, as between the atoms. Most metals' empty p shells aren't projected on, so their neighbours' counts and shares take in part of that weight.", "The remaining notes are on the crystal's structure and ground state.", "r²SCAN can give a metal moments that are too large, or that the real one lacks, and can choose the wrong order."], "values": {"filled_shells": {"Ti 3d": {"electrons_per_atom": 3.0, "centre_eV": -1.39, "lower_mark_eV": -3.8, "upper_mark_eV": -0.3}, "Pd 4d": {"electrons_per_atom": 9.1, "centre_eV": -3.74, "lower_mark_eV": -4.3, "upper_mark_eV": -2.5}, "Zn 3d": {"electrons_per_atom": 9.9, "centre_eV": -7.26, "lower_mark_eV": -7.6, "upper_mark_eV": -6.9}}, "states_at_the_fermi_level_per_eV_per_atom": 0.91, "mean_states_per_eV_per_atom_in_ranges_from_the_fermi_level": {"−1.5 to 0 eV": 1.03, "−0.3 to 0 eV": 0.91, "0 to 0.3 eV": 0.74, "0 to 1.5 eV": 0.95}, "shares_at_the_fermi_level_percent": {"Ti 3d": 78, "Pd 4d": 4, "Zn 3d": 1, "the rest": 18}, "states_at_the_fermi_level_per_eV_per_atom_of_its_element": {"Ti 3d": 1.14, "Pd 4d": 0.26, "Zn 3d": 0.02}}, "structure": {"cell": {"a": 3.89, "c": 16.813}, "sites": [["Ti", "2a", 0, 0, 0], ["Ti", "8g", 0, 0.5, 0.131], ["Pd", "2b", 0, 0, 0.5], ["Zn", "4e", 0, 0, 0.2512]], "relaxed_in": "r²SCAN", "starting_structure": "a calculated one from the Alexandria database"}, "ground_state": {"method": "r²SCAN", "program": "our DFT code", "energy_above_hull_meV_per_atom": 78, "magnetic_order": "antiferromagnetic"}, "notes_on_the_results": {"notes": ["Within 1.5 eV of the Fermi level the density of states, per eV and atom and averaged over about 0.1 eV, is highest (1.34) at +0.55 eV. Within 1.5 eV of the Fermi level it is lowest (0.59) at +0.25 eV."]}, "run_times": {"this_property": ["Our DFT code, r²SCAN single point with density of states (8 atoms, 9×9×9 k-mesh, 17×17×17 k-mesh for the density of states, spin-polarised): 1.7 min on 16 vCPUs (Intel Xeon)."]}}